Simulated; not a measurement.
{"formula": "PuB6", "space_group": "Pm-3m", "property": "Bader charges", "method": {"name": "r²SCAN, with Bader's analysis of the density", "program": "our DFT code", "known_error": "In our tests on over 100 crystals, our DFT code's and VASP's mean charges of an element differed by 0.01 e in the median, and by about 0.3 e at most, in perchlorates, where our DFT code's match a calculation with all the electrons."}, "notes": ["A Bader charge is not an oxidation state: in a salt it's usually smaller, and in an alloy it also counts how the atoms share the space.", "Our own script averages the atoms' charges, and gives any maximum of the density on a bond between two like atoms of a non-metal or metalloid to those atoms.", "Electrons between the atoms, as in an electride, count as an atom's unless the density has a maximum there.", "The values leave out spin–orbit coupling.", "The remaining notes are on the crystal's structure and ground state.", "A partly filled 5f shell has several states in r²SCAN, and a calculation can end in one that is up to 0.1 eV per atom above the lowest, with another gap and another ranking of the magnetic orders. In our tests, r²SCAN's volumes for metals with moments on plutonium ran from 6% too small to 10% too large.", "The ground state's moments on plutonium are the spins alone, without the orbital moments that spin–orbit coupling brings. The real moments on plutonium, and their order, may be quite different, and in many such metals they vanish.", "DFT can miss strong correlation in the 5f bands of plutonium, so the real states at the Fermi level may be quite different.", "r²SCAN can give a metal moments that are too large, or that the real one lacks, and can choose the wrong order."], "values": {"mean_charges_e": {"Pu": 1.65, "B": -0.27}, "mean_basin_volumes_Å3": {"Pu": 19.7, "B": 8.3}}, "structure": {"cell": {"a": 4.113}, "sites": [["Pu", "1a", 0, 0, 0], ["B", "6f", 0.1993, 0.5, 0.5]], "relaxed_in": "r²SCAN", "starting_structure": "a measured one from the Crystallography Open Database"}, "ground_state": {"method": "r²SCAN", "program": "our DFT code", "energy_above_hull_meV_per_atom": 0, "magnetic_order": "antiferromagnetic"}, "notes_on_the_results": {"notes": ["The remaining notes are on the crystal's structure and ground state.", "Spin–orbit coupling takes the ground state's density of states at the Fermi level from 0.36 to 0.21 per eV per atom."]}, "run_times": {"this_property": ["Our DFT code, r²SCAN single point with Bader charges (14 atoms, 648 k-points, spin-polarised): 15 s on 16 vCPUs (AMD EPYC)."]}}